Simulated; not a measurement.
{"layers_of": "Cp", "formula": "C5H5", "series": "Only the coverage changes.", "abbreviations": {"Cp": "cyclopentadienyl, C5H5"}, "face": "θ-CuAl₂(101)", "about": "Part of a network of reactions for the thermal atomic layer deposition of CuAl2 on itself. The slab was cut from the crystal at rev-vdW-DF2's lattice (a = 6.044, c = 4.870 Å), and is 6.3 Å thick, with its lowest 42% of atoms held and Al and Cu outermost. In rev-vdW-DF2 its surface energy is 20% above that of the lowest face that was tried, (001), at chemical potentials midway between those of the film's equilibria with its two neighbouring solids. In rev-vdW-DF2's tests of this slab with Cl, CO and an adatom, a finer k-mesh than the energies' moved an energy of adsorption by up to 0.03 eV (2.5%), a wider cell (where the site was the same) by 0.01 eV (1.1%), and more held layers by 0.11 eV (10.4%), where the percentages are of those energies' mean size. By rev-vdW-DF2's static energies this ending would take up more Al even at the film's Al-poor limit, so a lone fragment here binds to a face that would probably be partly covered. The film is taken to be this form of the crystal, though it may grow in another, or be amorphous.", "method": "Plane-wave PAW DFT in our DFT code. rev-vdW-DF2 made the structures and vibrations, from starts that learned potentials proposed, and r²SCAN+rVV10, optB88-vdW and RPBE are single points on those structures. optB88-vdW is close kin to rev-vdW-DF2, so their agreement shows little. RPBE has no dispersion, so it binds large fragments too weakly, to the slab and to each other. A star marks what is adsorbed. Energies are electronic, with no zero-point energy unless they say so. PET-MAD ran with D3 dispersion. The slab is Al48Cu24, with its lowest 30 atoms held, in a cell of 1.41 nm² by 25 Å, with a dipole correction. Its k-mesh is 2×2 shifted for structures and 3×3 shifted for energies, which are extrapolated from a Gaussian smearing of 0.2 eV. Each energy had a search for lower electronic states. rev-vdW-DF2's also tested for a magnet, and the other methods have spin only where it found one. Each layer is the lowest that was found with every copy whole and touching the slab, and with no atom of the slab over about 1.8 Å from its site. It has to repeat with the cell, so an order that doesn't fit is missed. Copies may not come within bonding distance, of about 1.25 single bonds, except by metal, Si or B atoms, or as bare P. Nothing here tests a layer against breaking up, or against a compound of the film. The cell holds only a few copies, and some counts can't pack evenly in it. So where the binding jumps, and by how much, depends on the cell as well as on the ligand. ", "known_errors": ["Against 9 binding energies of H, O and small molecules on Ru, Rh and Ir, derived from measurements, the mean absolute error was 0.33 eV (29% of the mean size) in rev-vdW-DF2, 0.49 (43%) in r²SCAN+rVV10, 0.33 (29%) in optB88-vdW and 0.29 (25%) in RPBE. In rev-vdW-DF2, all of them were too strong. RPBE's error is mostly that of NH₃ and two alkanes, which it binds too weakly or not at all. In rev-vdW-DF2, 7 differences between them of over 0.2 eV (0.61 on average) were 25% off, and 100% had the right sign. So rev-vdW-DF2 missed our pass mark (0.2 eV and 25%, with differences under 50% off and 85% right in sign). Trends between faces are barely tested. No measured case had a halogen, a precursor or a large ligand, or was on Mo or a compound.", "Against the 7 densest layers seen in vacuum on Ru and Rh, the mean absolute error was 0.10 of a layer (17% of the mean size) in rev-vdW-DF2, 0.14 (23%) in r²SCAN+rVV10, 0.10 (17%) in optB88-vdW and 0.08 (14%) in RPBE. Ours end where one more molecule binds by under 30 kT, partly at assumed temperatures, and Cl's and Br's were 56% and 31% too dense in rev-vdW-DF2, though slow sticking may limit the measured ones. Against 2 measured falls of binding with coverage on Ru, the mean absolute error was 0.18 eV (41% of the mean size) in rev-vdW-DF2, 0.15 (34%) in r²SCAN+rVV10, 0.18 (40%) in optB88-vdW and 0.07 (16%) in RPBE. So rev-vdW-DF2 met our pass mark (20% in the layers, and 0.2 eV and 50% in the falls). No measured case was of a large ligand, or on Mo or a compound.", "For 42 random fragments and faces, a search twice as long from another seed differed by 0.010 eV a copy on average over 216 counts (4% of their mean change with coverage), and 0.24 at worst, where no atom of the slab had moved by over 0.8 Å. Where one had, it was 0.037 eV a copy on average over 69 counts (11% of their mean change with coverage), and 0.23 at worst.", "In 54 random cases with no spin in the narrower cells, VASP's r²SCAN+rVV10 gave the changes in a copy's mean energy with coverage within 0.011 eV of this program's on average (2.4% of their mean size), and 0.05 eV at worst."], "search": "At each count the learned potential PET-MAD began 64 to 96 relaxations, of ordered and random arrangements and of changes to the lowest. Another learned potential also ranked the lowest, with short anneals. DFT relaxed up to 5 of each count, and a lower one may exist.", "reaction": "5 CH4(g) → (Cp)* + 7.5 H2(g)", "how_to_read": "A further copy's energy is the mean for those added since the row before. Structures have z from the clean slab's highest atom, and leave out H. Distances between copies leave out H.", "clean_face_in_rev-vdW-DF2": {"sides_Å": [[12.09, 0.0], [-3.02, 11.64]], "repeats_of_its_smallest_cell": 6, "work_function_eV": 4.6, "highest_atoms_Å": "Cu -0.02 5.92 -2.20; Cu 6.03 5.92 -2.20; Cu 3.01 2.04 -2.20; Cu 9.05 2.04 -2.20; Cu 9.05 9.81 -2.20; Cu 3.01 9.81 -2.20; Al 10.03 4.37 -1.84; Al 3.99 4.37 -1.84; Al 0.96 0.49 -1.84; Al 7.01 0.49 -1.84; Al 7.01 8.26 -1.84; Al 0.96 8.26 -1.84; Al 2.02 5.88 -0.70; Al 8.06 5.88 -0.70; Al 5.04 2.00 -0.70; Al 11.09 1.99 -0.70; Al -1.00 9.76 -0.70; Al 5.04 9.76 -0.70; Cu 0.02 4.31 -0.32; Cu 6.06 4.31 -0.31; Cu 3.04 0.43 -0.31; Cu 9.08 0.42 -0.32; Cu 9.08 8.19 -0.32; Cu 3.04 8.19 -0.32; Al 4.68 6.40 0.00; Al -1.36 6.40 0.00; Al 7.71 2.52 0.00; Al 1.66 2.52 0.00; Al 1.66 10.29 0.00; Al 7.71 10.28 0.00"}, "layers": [{"copies": 1, "per_nm²": 0.7, "each_further_copy_eV": {"rev-vdW-DF2": 5.19, "r²SCAN+rVV10": 5.76, "optB88-vdW": 5.15, "RPBE": 6.59, "range": "1.44 eV, 25% of their mean size (0.61 eV without RPBE)", "signs": "agree"}, "in_rev-vdW-DF2": {"copies_by_their_bonds": {"C to 1 Al; C to 1 Cu": 1}, "bonds_to_the_slab_Å": {"C–Al": "2.15", "C–Cu": "2.31"}, "mean_bader_charge_e": -0.61, "work_function_eV": 4.35, "largest_move_of_a_slab_atom_Å": 0.17, "structure_Å": "C 2.72 3.22 2.20; C 4.03 2.71 2.25; C 3.96 1.30 2.13; C 2.61 0.91 1.97; C 1.81 2.12 2.01"}}, {"copies": 2, "per_nm²": 1.4, "each_further_copy_eV": {"rev-vdW-DF2": 5.25, "r²SCAN+rVV10": 5.85, "optB88-vdW": 5.19, "RPBE": 6.75, "range": "1.56 eV, 27% of their mean size (0.66 eV without RPBE)", "signs": "agree"}, "mean_of_all_copies_eV": {"rev-vdW-DF2": 5.22, "r²SCAN+rVV10": 5.81, "optB88-vdW": 5.17, "RPBE": 6.67}, "in_rev-vdW-DF2": {"copies_by_their_bonds": {"C to 1 Al; C to 1 Cu": 1, "C to 1 Al (×2); C to 1 Cu": 1}, "bonds_to_the_slab_Å": {"C–Al": "2.15 to 2.50", "C–Cu": "2.31 to 2.33"}, "to_the_nearest_other_copy_Å": "3.88", "mean_bader_charge_e": -0.64, "work_function_eV": 4.21, "largest_move_of_a_slab_atom_Å": 0.18, "structure_Å": "C 4.05 2.72 2.26; C 2.76 3.24 2.21; C 1.84 2.15 2.02; C 2.63 0.93 1.99; C 3.99 1.31 2.14; C 10.07 1.37 2.13; C 10.04 2.78 2.23; C 8.71 3.20 2.19; C 7.87 2.05 2.03; C 8.74 0.89 1.99"}}, {"copies": 3, "per_nm²": 2.1, "each_further_copy_eV": {"rev-vdW-DF2": 5.39, "r²SCAN+rVV10": 5.94, "optB88-vdW": 5.32, "RPBE": 6.96, "range": "1.64 eV, 28% of their mean size (0.62 eV without RPBE)", "signs": "agree"}, "mean_of_all_copies_eV": {"rev-vdW-DF2": 5.28, "r²SCAN+rVV10": 5.85, "optB88-vdW": 5.22, "RPBE": 6.77}, "in_rev-vdW-DF2": {"copies_by_their_bonds": {"C to 1 Al": 1, "C to 1 Al; C to 1 Cu": 1, "C to 1 Al (×2); C to 1 Cu": 1}, "bonds_to_the_slab_Å": {"C–Al": "2.12 to 2.55", "C–Cu": "2.32 to 2.34"}, "to_the_nearest_other_copy_Å": "3.34 to 3.56", "mean_bader_charge_e": -0.65, "work_function_eV": 4.1, "largest_move_of_a_slab_atom_Å": 0.19, "structure_Å": "C 4.97 4.56 1.86; C 6.29 4.23 2.23; C 6.96 5.42 2.64; C 6.08 6.48 2.55; C 4.82 6.01 2.03; C 10.12 9.19 2.14; C 10.10 10.60 2.25; C 8.77 11.03 2.22; C 7.93 9.88 2.04; C 8.80 8.72 2.00; C 3.96 9.24 2.04; C 3.95 10.64 2.18; C 2.62 11.08 2.18; C 1.76 9.94 2.02; C 2.62 8.78 1.93"}}, {"copies": 4, "per_nm²": 2.8, "each_further_copy_eV": {"rev-vdW-DF2": 5.4, "r²SCAN+rVV10": 5.99, "optB88-vdW": 5.31, "RPBE": 7.02, "range": "1.71 eV, 29% of their mean size (0.68 eV without RPBE)", "signs": "agree"}, "mean_of_all_copies_eV": {"rev-vdW-DF2": 5.31, "r²SCAN+rVV10": 5.89, "optB88-vdW": 5.24, "RPBE": 6.83}, "in_rev-vdW-DF2": {"copies_by_their_bonds": {"C to 1 Al": 2, "C to 1 Al; C to 1 Cu": 2}, "bonds_to_the_slab_Å": {"C–Al": "2.13 to 2.17", "C–Cu": "2.34"}, "to_the_nearest_other_copy_Å": "3.36", "mean_bader_charge_e": -0.66, "work_function_eV": 4.03, "largest_move_of_a_slab_atom_Å": 0.17, "structure_Å": "C 3.91 1.52 2.72; C 3.06 2.61 2.60; C 1.80 2.17 2.04; C 1.92 0.72 1.87; C 3.22 0.35 2.28; C 9.95 1.54 2.71; C 9.10 2.62 2.60; C 7.84 2.17 2.04; C 7.97 0.72 1.87; C 9.27 0.36 2.28; C -1.24 6.07 2.03; C -0.41 7.24 2.20; C 0.93 6.84 2.20; C 0.98 5.43 2.05; C -0.35 4.93 1.94; C 4.81 6.08 2.03; C 5.63 7.24 2.20; C 6.97 6.83 2.20; C 7.02 5.43 2.06; C 5.69 4.94 1.94"}}, {"copies": 5, "per_nm²": 3.6, "each_further_copy_eV": {"rev-vdW-DF2": 6.16, "r²SCAN+rVV10": 6.79, "optB88-vdW": 5.98, "RPBE": 7.64, "range": "1.66 eV, 25% of their mean size (0.81 eV without RPBE)", "signs": "agree"}, "mean_of_all_copies_eV": {"rev-vdW-DF2": 5.48, "r²SCAN+rVV10": 6.07, "optB88-vdW": 5.39, "RPBE": 6.99}, "in_rev-vdW-DF2": {"copies_by_their_bonds": {"C to 1 Al": 2, "C to 1 Al; C to 1 Cu": 2, "C to 1 Al (×2); C to 1 Cu": 1}, "bonds_to_the_slab_Å": {"C–Al": "2.09 to 2.33", "C–Cu": "2.28 to 2.37"}, "to_the_nearest_other_copy_Å": "3.20 to 3.35", "mean_bader_charge_e": -0.65, "work_function_eV": 4.09, "largest_move_of_a_slab_atom_Å": 0.24, "structure_Å": "C 2.59 10.17 2.58; C 2.18 9.09 1.67; C 0.95 8.55 2.27; C 0.64 9.29 3.38; C 1.66 10.29 3.58; C 8.58 10.12 1.86; C 9.42 8.92 1.87; C 8.81 7.98 2.71; C 7.63 8.54 3.25; C 7.50 9.84 2.78; C 2.78 0.86 1.97; C 1.77 1.87 2.06; C 2.43 3.15 2.09; C 3.82 2.92 2.01; C 4.04 1.53 1.95; C 8.64 1.11 1.97; C 7.89 2.36 2.02; C 8.85 3.41 2.21; C 10.12 2.85 2.25; C 10.00 1.45 2.13; C 5.18 6.66 1.93; C 6.29 5.79 2.33; C 5.94 5.10 3.46; C 4.62 5.52 3.86; C 4.16 6.46 2.97"}}, {"copies": 6, "per_nm²": 4.3, "each_further_copy_eV": {"rev-vdW-DF2": 6.12, "r²SCAN+rVV10": 6.93, "optB88-vdW": 5.91, "RPBE": 7.78, "range": "1.87 eV, 28% of their mean size (1.02 eV without RPBE)", "signs": "agree"}, "mean_of_all_copies_eV": {"rev-vdW-DF2": 5.59, "r²SCAN+rVV10": 6.21, "optB88-vdW": 5.48, "RPBE": 7.12}, "in_rev-vdW-DF2": {"copies_by_their_bonds": {"C to 1 Al": 3, "C to 1 Al (×2)": 2, "C to 1 Al (×2); C to 1 Cu": 1}, "bonds_to_the_slab_Å": {"C–Al": "2.08 to 2.48", "C–Cu": "2.27"}, "to_the_nearest_other_copy_Å": "3.17 to 3.35", "mean_bader_charge_e": -0.68, "work_function_eV": 4.34, "largest_move_of_a_slab_atom_Å": 0.43, "structure_Å": "C 7.90 2.79 3.92; C 7.98 3.65 2.85; C 8.69 2.98 1.76; C 9.11 1.69 2.32; C 8.59 1.57 3.59; C 6.02 7.03 2.05; C 5.46 5.71 1.78; C 4.24 5.62 2.55; C 4.06 6.81 3.23; C 5.14 7.68 2.92; C 2.67 2.86 3.80; C 3.03 2.38 2.57; C 1.87 1.67 1.97; C 0.81 1.79 3.00; C 1.30 2.49 4.06; C 2.51 9.68 2.04; C 3.23 10.95 2.04; C 2.47 11.87 2.79; C 1.31 11.21 3.27; C 1.33 9.89 2.83; C 9.24 8.95 3.29; C 9.58 9.71 2.20; C 8.42 10.53 1.82; C 7.40 10.23 2.83; C 7.89 9.26 3.67; C 0.86 5.07 1.89; C -0.50 4.65 1.89; C -1.31 5.84 1.98; C -0.42 6.96 2.01; C 0.90 6.48 1.96"}}, {"copies": 7, "per_nm²": 5.0, "mean_of_all_copies_eV": {"rev-vdW-DF2": 5.86, "r²SCAN+rVV10": 6.49, "optB88-vdW": 5.76, "RPBE": 7.49}, "in_rev-vdW-DF2": {"copies_by_their_bonds": {"C to 1 Al": 3, "C to 1 Al (×2)": 1, "C to 1 Cu": 1, "C to 1 Al (×2); C to 1 Cu": 1, "C to 1 Al; C to 1 Cu": 1}, "bonds_to_the_slab_Å": {"C–Al": "2.07 to 2.49", "C–Cu": "2.13 to 2.15"}, "to_the_nearest_other_copy_Å": "2.94 to 3.18", "mean_bader_charge_e": -0.63, "work_function_eV": 4.28, "largest_move_of_a_slab_atom_Å": 0.91, "structure_Å": "C 2.47 9.59 1.76; C 3.16 10.86 1.90; C 2.39 11.67 2.75; C 1.24 10.95 3.15; C 1.28 9.69 2.55; C 7.12 3.07 4.05; C 6.94 3.42 2.74; C 8.26 3.65 2.11; C 9.21 3.44 3.21; C 8.53 3.10 4.35; C 9.56 7.40 4.08; C 8.81 7.12 2.96; C 9.04 8.16 1.96; C 9.97 9.09 2.60; C 10.28 8.62 3.85; C 1.42 5.06 1.89; C 0.14 4.41 1.75; C -0.84 5.43 1.69; C -0.18 6.70 1.78; C 1.22 6.43 1.92; C 6.10 11.11 3.27; C 7.30 10.50 2.92; C 7.89 11.20 1.81; C 7.01 12.38 1.58; C 5.92 12.26 2.48; C 2.01 1.63 1.92; C 3.23 2.30 2.43; C 3.03 2.70 3.72; C 1.70 2.31 4.12; C 1.09 1.66 3.08; C 4.55 7.87 3.42; C 5.45 7.81 2.38; C 5.49 6.43 1.88; C 4.58 5.68 2.75; C 4.01 6.55 3.64"}}], "denser_layers": "With 8 copies PET-MAD's relaxations left no such layer: two copies came within bonding distance (59 starts); a copy rose out of contact with the slab (5 starts). DFT didn't try that count. So the last row is where the search ended, and a real layer may saturate before or after it.", "whether_the_methods_agree_on_further_copies": {"margin_eV": 0.05, "on_each_member's_sign": {"agree": 6, "disagree": 0}, "on_each_pair's_order": {"agree": 12, "disagree": 1, "too_close_to_tell": 2}}, "doubts": ["Some of these results are doubtful; see the notes after them."], "notes_on_the_results": {"doubts": ["With 7 in the cell, atoms of the slab move by up to 0.9 Å, which the listed structures don't show. So those energies include a lifting of atoms or a rebuilding of the face, which wasn't searched for itself. They can lie several eV a cell above the lowest, so no further copy's energy is listed between such a row and the next."]}, "run_times": ["a search for a fragment's layers with the learned potential PET-MAD (152 atoms): 4,973 s on 16 vCPUs (AMD EPYC).", "anneals by molecular dynamics, and relaxations with a learned potential, and not DFT, 7 runs (82 to 142 atoms): 101 to 154 s each on one shared H100.", "relaxations with a learned potential, and not DFT, 7 runs (82 to 142 atoms): 2 to 4 s each on one shared H100.", "rev-vdW-DF2 relaxation of a slab in our DFT code, 31 runs (72 to 142 atoms): 39 to 1,920 s each on 16 vCPUs (AMD EPYC, Intel Xeon).", "rev-vdW-DF2 single point on a slab in our DFT code, with a search for lower electronic states, 9 runs (72 to 142 atoms): 18 to 611 s each on 16 vCPUs (AMD EPYC, Intel Xeon).", "r²SCAN+rVV10 single point on a slab in our DFT code, with a search for lower electronic states, 8 runs (72 to 142 atoms): 135 to 466 s each on 16 vCPUs (AMD EPYC, Intel Xeon).", "optB88-vdW single point on a slab in our DFT code, with a search for lower electronic states, 8 runs (72 to 142 atoms): 32 to 223 s each on 16 vCPUs (AMD EPYC, Intel Xeon).", "RPBE single point on a slab in our DFT code, with a search for lower electronic states, 8 runs (72 to 142 atoms): 27 to 106 s each on 16 vCPUs (AMD EPYC, Intel Xeon)."]}